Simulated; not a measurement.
{"formula": "La2Pd4Sb3P", "space_group": "P-4m2", "property": "electric field gradients and quadrupole couplings", "method": {"name": "r²SCAN", "program": "dft", "known_error": "In our tests on 74 crystals, 83 quadrupole couplings of various elements lay typically 10% from the measured ones, and within 25% four times in five, though small ones can be far off."}, "notes": ["The gradients are for atoms at rest. Vzz is the tensor's principal value of largest size. A coupling is the size of eQVzz/h, for the isotope's tabulated quadrupole moment Q (Stone, IAEA, INDC(NDS)-0833, 2021). A site's number counts its element's sites in the structure's order.", "Spin–orbit coupling is left out, which can move the gradients at and beside Sb. In our tests it moved some heavy elements' by next to nothing, and Bi's in Bi₂Se₃ by over half."], "caution": "Some of these results are doubtful; see the notes after them.", "values": {"sites": {"La": {"Vzz_1e21_V_per_m2": -1.59, "asymmetry": 0.81, "isotope": "139La", "quadrupole_coupling_size_MHz": 7.91, "highest_NQR_line_MHz": 1.58}, "Pd1": {"Vzz_1e21_V_per_m2": null}, "Pd2": {"Vzz_1e21_V_per_m2": null}, "Pd3": {"Vzz_1e21_V_per_m2": null}, "Sb1": {"Vzz_1e21_V_per_m2": -16.8, "asymmetry": 0.0, "Vzz_axis": "along c", "isotope": "121Sb", "quadrupole_coupling_size_MHz": 221, "highest_NQR_line_MHz": 66.3}, "Sb2": {"Vzz_1e21_V_per_m2": 2.86, "asymmetry": 0.01, "Vzz_axis": "along c (towards a neighbouring Pd)", "isotope": "121Sb", "quadrupole_coupling_size_MHz": 37.6, "highest_NQR_line_MHz": 11.3}, "P": {"Vzz_1e21_V_per_m2": -4.74, "asymmetry": 0.0}}}, "structure": {"cell": {"a": 4.622, "c": 10.219}, "sites": [["La", "2g", 0, 0.5, 0.2573], ["Pd", "1a", 0, 0, 0], ["Pd", "1b", 0.5, 0.5, 0], ["Pd", "2g", 0, 0.5, 0.6097], ["Sb", "1c", 0.5, 0.5, 0.5], ["Sb", "2g", 0, 0.5, 0.8668], ["P", "1d", 0, 0, 0.5]], "relaxed_in": "r²SCAN", "starting_structure": "a calculated one from the Alexandria database"}, "ground_state": {"method": "r²SCAN", "program": "dft", "energy_above_hull_meV_per_atom": 46, "magnetic_order": "none"}, "notes_on_the_results": {"notes": ["In 10²¹ V/m², Vzz comes out as −0.64 (asymmetry 0.00) at Pd1, −0.82 (asymmetry 0.00) at Pd2 and +1.58 (asymmetry 0.14) at Pd3. That isn't given as a value, since it's what is left of large parts that cancel, on which our codes have disagreed.", "By Löwdin's projections, Sb1's p orbital along the axis of Vzz holds 1.26 electrons, and the two across it 1.07 each on average; Sb2's p orbital along the axis of Vzz holds 1.18 electrons, and the two across it 1.22 each on average. These counts move charge from anions to cations, so they compare only between sites with like neighbours, and to about 0.03 electron. In our tests an imbalance of under 0.2 electron followed the gradient poorly.", "At La and P, a coarser mesh of k-points may change the gradient by up to a quarter, or by 0.04 × 10²¹ V/m² where it is small.", "Where the asymmetry is near 1, Vzz's sign and axis say little."]}, "run_times": {"this_property": ["r²SCAN single point with electric field gradients, 2 runs (10 atoms): 17 s (968 k-points) and 36 s (1,800 k-points) on 16 vCPUs (AMD EPYC).", "r²SCAN single point (10 atoms, 384 k-points): 45 s on 4 vCPUs (AMD EPYC).", "Together these used 17 vCPU-minutes."]}}